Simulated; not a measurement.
{"fragment": "CH2NC", "formula": "C2H2N", "face": "W(110)", "about": "Part of a network of reactions for the thermal atomic layer deposition of W on itself. The slab was cut from the crystal at rev-vdW-DF2's lattice (a = 3.172 Å), and is 6.7 Å thick, with its lowest 50% of atoms held. In rev-vdW-DF2's tests of this slab with Cl, CO and an adatom, a finer k-mesh than the energies' moved an energy of adsorption by up to 0.04 eV (2.1%), a wider cell (where the site was the same) by 0.010 eV (0.5%), and more held layers by 0.02 eV (0.8%), where the percentages are of those energies' mean size.", "method": "Plane-wave PAW DFT. rev-vdW-DF2 made the structures and vibrations, from starts that learned potentials proposed, and r²SCAN+rVV10, optB88-vdW and RPBE are single points on those structures. optB88-vdW is close kin to rev-vdW-DF2, so their agreement shows little, and RPBE has no dispersion, so it binds large fragments too weakly. A star marks what is adsorbed. Each fragment is alone in its cell on a clean face, where a film that grows is crowded and rough. Energies are electronic, with no zero-point energy unless they say so. The slab is W64, with its lowest 32 atoms held, in a cell of 1.14 nm² by 22.5 Å, with a dipole correction. Its k-mesh is 3×3 for structures and 3×3 for energies, which are extrapolated from a Gaussian smearing of 0.2 eV. Each energy had a search for lower electronic states. rev-vdW-DF2's also tested for a magnet, and the other methods have spin only where it found one. Free molecules and solids were relaxed in rev-vdW-DF2 too, in cells and meshes of their own, and each method has one cutoff for them and the slab. Atoms count as bonded within 1.22 times the sum of their covalent radii plus 0.1 Å, and hollows of different stacking aren't told apart. Wavenumbers are with the slab held still, so by the reduced mass the stretch of a bond to one of its atoms is too low, by up to about half where that atom is much the lighter.", "search": "The learned potential PET-MAD relaxed 112 starts, which were made by docking it at random sites. It then tried 64 changes to the lowest. Another learned potential relaxed 144 more starts. DFT relaxed 5 of the proposed structures.", "known_errors": ["Against 9 binding energies of H, O and small molecules on Ru, Rh and Ir, derived from measurements, the mean absolute error was 0.33 eV (29% of the mean size) in rev-vdW-DF2, 0.49 (43%) in r²SCAN+rVV10, 0.33 (29%) in optB88-vdW and 0.29 (25%) in RPBE. In rev-vdW-DF2, all of them were too strong. RPBE's error is mostly that of NH₃ and two alkanes, which it binds too weakly or not at all. In rev-vdW-DF2, 7 differences between them of over 0.2 eV (0.61 on average) were 25% off, and 100% had the right sign. So rev-vdW-DF2 missed our pass mark (0.2 eV and 25%, with differences under 50% off and 85% right in sign). Trends between faces are barely tested. No measured case had a halogen, a precursor or a large ligand, or was on Mo or a compound.", "A random 75 early fragments were searched again, about three times as hard and from another seed. In rev-vdW-DF2 that found a state over 0.1 eV lower (3% of a mean formation energy) in 6 of them, by at most 0.8 eV. The larger ones among them had had about 50 to 65 starts on PET-MAD, where later ones have 112."], "formation_energy_eV": {"reaction": "2 CH4(g) + NH3(g) → CH2NC* + 4.5 H2(g)", "rev-vdW-DF2": 1.73, "r²SCAN+rVV10": 1.89, "optB88-vdW": 1.81, "RPBE": 2.85, "range": "1.12 eV, 54% of their mean size (0.16 eV without RPBE)", "signs": "agree"}, "in_rev-vdW-DF2": {"bonded": "C to 3 W; N to 2 W; C to 1 W", "bonds_to_the_slab_Å": {"C1–W(s)": [2.11, 2.16, 2.21], "N2–W(s)": [2.18, 2.19], "C3–W(s)": [2.25]}, "own_bonds_Å": {"C1–N2": 1.4, "N2–C3": 1.42, "C3–H4": 1.1, "C3–H5": 1.1}, "bader_charge_e": -1.42, "bader_charges_e": {"C1": -0.45, "N2": -1.14, "C3": 0.06, "H4": 0.07, "H5": 0.04}, "work_function_eV": {"clean": 5.02, "with_it": 4.75}, "d_band_centre_of_the_bonded_atoms_when_clean_eV": 0.0, "largest_move_of_a_slab_atom_Å": 0.18, "wavenumbers_cm-1": "163 231 291 400 458 516 604 636 890 963 1100 1179 1382 2955 3048", "poses_and_their_eV_above_it_on_the_structures_mesh": [["C to 3 W; N to 2 W; C to 1 W", 0.0], ["C to 3 W; N to 2 W; C to 1 W", 0.15], ["C to 3 W; N to 1 W; C to 2 W; H to 1 W", 0.29]], "structure_Å": "C1 0.00 0.00 1.24; N2 -1.32 0.17 1.66; C3 -2.07 -0.93 2.15; H4 -1.54 -1.63 2.81; H5 -3.08 -0.66 2.49; W(s) -1.33 -1.31 0.06; W(s) 1.44 -1.16 0.12; W(s) 0.66 1.54 -0.03; W(s) -2.18 1.42 0.08"}, "run_times": ["a search for a fragment's poses with the learned potential PET-MAD (69 atoms): 243 s on 16 vCPUs (AMD EPYC).", "relaxations with a learned potential, and not DFT (69 atoms): 13 s on one shared H100.", "rev-vdW-DF2 relaxation of a slab, 6 runs (64 to 69 atoms): 78 to 343 s each on 16 vCPUs (AMD EPYC, Intel Xeon).", "rev-vdW-DF2 single point on a slab, with a search for lower electronic states, 3 runs (64 to 69 atoms): 35 to 376 s each on 16 vCPUs (AMD EPYC).", "r²SCAN+rVV10 single point on a slab, with a search for lower electronic states, 2 runs (64 to 69 atoms): 135 to 196 s each on 16 vCPUs (AMD EPYC, Intel Xeon).", "optB88-vdW single point on a slab, with a search for lower electronic states, 2 runs (64 to 69 atoms): 75 to 91 s each on 16 vCPUs (AMD EPYC, Intel Xeon).", "RPBE single point on a slab, with a search for lower electronic states, 2 runs (64 to 69 atoms): 36 to 87 s each on 16 vCPUs (AMD EPYC, Intel Xeon).", "rev-vdW-DF2 force constants of an adsorbate by finite differences in the DFT code (69 atoms): 1,328 s on 16 vCPUs (Intel Xeon)."]}